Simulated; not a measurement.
{"formula": "Ca2NbWO6", "space_group": "P2_1/c", "property": "electric field gradients and quadrupole couplings", "method": {"name": "r²SCAN+U (U = 3 eV on W)", "program": "dft", "known_error": "In our tests on 74 crystals, none a known magnet or with a U, 83 quadrupole couplings lay typically 10% from the measured ones, but small ones can be far off, and in four salts with nearly degenerate d orbitals Fe's Mössbauer splittings were mostly 1.6 to 3 times too large."}, "notes": ["The gradients are for atoms at rest. Vzz is the tensor's principal value of largest size. A coupling is the size of eQVzz/h, for the isotope's tabulated quadrupole moment Q (Stone, IAEA, INDC(NDS)-0833, 2021). A site's number counts its element's sites in the structure's order.", "Spin–orbit coupling is left out, which can move the gradients at and beside W. In our tests it moved some heavy elements' by next to nothing, and Bi's in Bi₂Se₃ by over half.", "We haven't compared a gradient at W with measurement, so the known error doesn't cover it.", "The gradients are those of the magnetic state, whose order, uneven filling of the orbitals or slight distortion can give a site a gradient or an asymmetry that the structure's symmetry forbids. Where it makes a site's atoms differ, the largest is given. An NQR line leaves out the hyperfine field of that order, which would split it.", "The remaining notes are on the crystal's structure and ground state.", "The gap in r²SCAN+U may be too narrow, but a U on Mo or W can also open a gap in a crystal that is really a metal.", "The magnetic orders were compared without spin–orbit coupling, which is strong on W, and can change which is lowest.", "r²SCAN+U can choose the wrong magnetic order, or give one to a crystal that really has none."], "caution": "Some of these results are doubtful; see the notes after them.", "structure": {"cell": {"a": 5.48, "b": 5.682, "c": 9.602, "beta": 125.04}, "sites": [["Ca", "4e", 0.2401, 0.0526, 0.7523], ["Nb", "2a", 0, 0, 0], ["W", "2d", 0.5, 0, 0.5], ["O", "4e", 0.1364, 0.2109, 0.4452], ["O", "4e", 0.2485, 0.6935, 0.4538], ["O", "4e", 0.3403, 0.0368, 0.243]], "relaxed_in": "r²SCAN+U (U = 3 eV on W)", "starting_structure": "a guess, made by putting other elements into a known structure and scaling its cell"}, "values": {"sites": {"Ca": {"Vzz_1e21_V_per_m2": -2.26, "asymmetry": 0.24, "isotope": "43Ca", "quadrupole_coupling_size_MHz": 2.23, "highest_NQR_line_MHz": 0.475}, "Nb": {"Vzz_1e21_V_per_m2": -1.97, "asymmetry": 0.58, "Vzz_axis": "at 44° to its shortest bond (to O)", "isotope": "93Nb", "quadrupole_coupling_size_MHz": 15.3, "highest_NQR_line_MHz": 2.47}, "W": {"Vzz_1e21_V_per_m2": -3.28, "asymmetry": 0.78}, "O1": {"Vzz_1e21_V_per_m2": 3.03, "asymmetry": 0.69, "isotope": "17O", "quadrupole_coupling_size_MHz": 1.87, "highest_NQR_line_MHz": 0.522}, "O2": {"Vzz_1e21_V_per_m2": 2.85, "asymmetry": 0.8, "isotope": "17O", "quadrupole_coupling_size_MHz": 1.76, "highest_NQR_line_MHz": 0.482}, "O3": {"Vzz_1e21_V_per_m2": 3.18, "asymmetry": 0.22, "isotope": "17O", "quadrupole_coupling_size_MHz": 1.97, "highest_NQR_line_MHz": 0.585}}}, "ground_state": {"method": "r²SCAN+U", "program": "dft", "energy_above_hull_meV_per_atom": 63, "magnetic_order": "antiferromagnetic"}, "notes_on_the_results": {"notes": ["By Löwdin's projections, Nb's d orbitals hold 3.12 electrons, and dxy + dx²−y² − (dxz + dyz)/2 − dz² is −0.06, with z along the axis of Vzz. These counts move charge from anions to cations, so they compare only between sites with like neighbours, and to about 0.03 electron. A positive imbalance makes Vzz more positive, but uneven p orbitals, which aren't counted, often outweigh it.", "Where the asymmetry is near 1, Vzz's sign and axis say little.", "The remaining notes are on the crystal's structure and ground state.", "The lowest calculated mixture of competing phases rests on the fitted energy of W, with which that metal's compounds are usually off by 0.1 eV for each of its atoms, and seldom by over 0.3. Alloys and other metal-rich compounds of W are left out in r²SCAN+U, and one of them might lower the mixture.", "In rougher runs, whose k-points may differ, another magnetic order has nearly the lowest one's energy, and a gap in r²SCAN+U that is about 0.4 eV wider.", "A non-collinear magnetic order, of which none was calculated, is likely to be lower."]}, "run_times": {"this_property": ["r²SCAN+U single point with electric field gradients (20 atoms, 150 k-points, spin-polarised): 42 s on 16 vCPUs (AMD EPYC).", "r²SCAN+U single point (20 atoms, 150 k-points, spin-polarised): 54 s on 16 vCPUs (AMD EPYC).", "Together these used 26 vCPU-minutes."]}}